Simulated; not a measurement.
{"material": "amorphous Ga₂O₃ on GaN", "family": "amorphous insulators on GaN and silicon carbide", "design": {"channel": "GaN", "host": "Ga", "guest": null, "share": 0.1, "nitrogen": 0}, "what": "one periodic stack of amorphous Ga₂O₃ and GaN(0001), with two interfaces", "formula": "Ga172H18N120O87", "method": "Quenched from the melt with the learned potential PET-MAD, and partly relaxed in r²SCAN with the channel's inner planes held. The barriers use this stack's line-up, HSE06 edges for the channel, and dielectric-dependent PBE0 edges for the vibrating glass. The channel is two mirrored halves, whose backs are capped with hydrogen and face each other across a gap.", "check_against_measurements": {"summary": "Barriers for holes were compared with 18 photoemission values from three groups, mostly of simple oxides on GaN. A change of insulator within one group's values was 0.63 eV off, against 1.03 eV for predicting no change, but among the metal oxides alone it was hardly better than predicting no change. Barriers for electrons failed the same check (1.6 eV off, no better than no change), and oxynitrides, the interface's own dipole and the other properties are unchecked.", "properties": {"barrier for holes": {"bar": "missed, with an error in a change of 0.63 eV, where 0.5 was allowed and predicting no change gives 1.03", "least_change_taken_as_resolved": "0.65 eV"}}, "failed": {"barrier for electrons": "an error in a change of 1.63 eV, against a bar of 0.50 and 1.60 for predicting no change"}}, "caveats": ["The hybrid's gaps of these glasses can miss those of real films by about 2 eV either way. Silica's is 9.9 eV against a measured 8.9 (Afanas'ev and Stesmans, 2000), and MgO's barriers on GaN are 2.3 eV for holes and 0.1 for electrons, against a measured 1.2 and 2.8 (Supardan and colleagues, 2019)."], "caution": "Some of these results are doubtful; see the notes after them.", "against_photoemission": "In this design's mean, the insulator's conduction edge over the channel's valence edge is 0.14 eV below one group's measured value, and the barrier for holes is 0.17 eV below one group's measured value.", "quench_ps": 14.1, "barriers_ev": {"electrons": 0.549, "holes": 0.983}, "r2scan_gap_at_one_k_point_ev": 2.341, "largest_force_left_ev_angstrom": 0.1, "structure_from_learned_potential": {"lattice_angstrom": [[9.567, 5.524, 0.0], [-9.567, 5.524, 0.0], [0.0, 0.0, 46.112]], "sites_fractional": [["Ga", 0.9973, 0.4986, 0.6092], ["Ga", 0.1677, 0.8328, 0.6101], ["Ga", 0.9997, 0.998, 0.6064], ["Ga", 0.1623, 0.3317, 0.6076], ["Ga", 0.3335, 0.662, 0.6087], ["Ga", 0.3333, 0.1671, 0.6082], ["Ga", 0.496, 0.4974, 0.6085], ["Ga", 0.665, 0.832, 0.6067], ["Ga", 0.5018, 0.9968, 0.6096], ["Ga", 0.6583, 0.3281, 0.6086], ["Ga", 0.8322, 0.6597, 0.6087], ["Ga", 0.8328, 0.1691, 0.6074], ["N", 0.1674, 0.6667, 0.5959], ["N", 0.3348, 0.9993, 0.5957], ["N", 0.1657, 0.1655, 0.5944], ["N", 0.3308, 0.4971, 0.5939], ["N", 0.4975, 0.8299, 0.5942], ["N", 0.4966, 0.3323, 0.5939], ["N", 0.6662, 0.6635, 0.5949], ["N", 0.833, 0.0006, 0.5943], ["N", 0.6632, 0.1645, 0.5943], ["N", 0.8279, 0.4937, 0.595], ["N", 0.9994, 0.8281, 0.5946], ["N", 0.9985, 0.3346, 0.5935], ["Ga", 0.1669, 0.6668, 0.553], ["Ga", 0.3338, 0.9998, 0.5529], ["Ga", 0.167, 0.1671, 0.552], ["Ga", 0.3332, 0.4998, 0.5521], ["Ga", 0.4992, 0.833, 0.5521], ["Ga", 0.4997, 0.3333, 0.552], ["Ga", 0.6666, 0.6657, 0.5524], ["Ga", 0.8333, 0.0005, 0.5519], ["Ga", 0.6659, 0.1664, 0.5523], ["Ga", 0.8326, 0.4989, 0.5525], ["Ga", 0.0002, 0.832, 0.5523], ["Ga", 0.9999, 0.3339, 0.5519], ["N", 0.0, 0.5, 0.5383], ["N", 0.1667, 0.8333, 0.5383], ["N", 0.0, 0.0, 0.5383], ["N", 0.1667, 0.3333, 0.5383], ["N", 0.3333, 0.6667, 0.5383], ["N", 0.3333, 0.1667, 0.5383], ["N", 0.5, 0.5, 0.5383], ["N", 0.6667, 0.8333, 0.5383], ["N", 0.5, 0.0, 0.5383], ["N", 0.6667, 0.3333, 0.5383], ["N", 0.8333, 0.6667, 0.5383], ["N", 0.8333, 0.1667, 0.5383], ["Ga", 0.0, 0.5, 0.4958], ["Ga", 0.1667, 0.8333, 0.4958], ["Ga", 0.0, 0.0, 0.4958], ["Ga", 0.1667, 0.3333, 0.4958], ["Ga", 0.3333, 0.6667, 0.4958], ["Ga", 0.3333, 0.1667, 0.4958], ["Ga", 0.5, 0.5, 0.4958], ["Ga", 0.6667, 0.8333, 0.4958], ["Ga", 0.5, 0.0, 0.4958], ["Ga", 0.6667, 0.3333, 0.4958], ["Ga", 0.8333, 0.6667, 0.4958], ["Ga", 0.8333, 0.1667, 0.4958], ["N", 0.1667, 0.6667, 0.4819], ["N", 0.3333, 1.0, 0.4819], ["N", 0.1667, 0.1667, 0.4819], ["N", 0.3333, 0.5, 0.4819], ["N", 0.5, 0.8333, 0.4819], ["N", 0.5, 0.3333, 0.4819], ["N", 0.6667, 0.6667, 0.4819], ["N", 0.8333, 1.0, 0.4819], ["N", 0.6667, 0.1667, 0.4819], ["N", 0.8333, 0.5, 0.4819], ["N", 0.0, 0.8333, 0.4819], ["N", 1.0, 0.3333, 0.4819], ["Ga", 0.1667, 0.6667, 0.4395], ["Ga", 0.3333, 1.0, 0.4395], ["Ga", 0.1667, 0.1667, 0.4395], ["Ga", 0.3333, 0.5, 0.4395], ["Ga", 0.5, 0.8333, 0.4395], ["Ga", 0.5, 0.3333, 0.4395], ["Ga", 0.6667, 0.6667, 0.4395], ["Ga", 0.8333, 1.0, 0.4395], ["Ga", 0.6667, 0.1667, 0.4395], ["Ga", 0.8333, 0.5, 0.4395], ["Ga", 0.0, 0.8333, 0.4395], ["Ga", 1.0, 0.3333, 0.4395], ["N", 0.0, 0.5, 0.4256], ["N", 0.1667, 0.8333, 0.4256], ["N", 0.0, 0.0, 0.4256], ["N", 0.1667, 0.3333, 0.4256], ["N", 0.3333, 0.6667, 0.4256], ["N", 0.3333, 0.1667, 0.4256], ["N", 0.5, 0.5, 0.4256], ["N", 0.6667, 0.8333, 0.4256], ["N", 0.5, 0.0, 0.4256], ["N", 0.6667, 0.3333, 0.4256], ["N", 0.8333, 0.6667, 0.4256], ["N", 0.8333, 0.1667, 0.4256], ["Ga", 0.0, 0.5, 0.3832], ["Ga", 0.1667, 0.8333, 0.3832], ["Ga", 0.0, 0.0, 0.3832], ["Ga", 0.1667, 0.3333, 0.3832], ["Ga", 0.3333, 0.6667, 0.3832], ["Ga", 0.3333, 0.1667, 0.3832], ["Ga", 0.5, 0.5, 0.3832], ["Ga", 0.6667, 0.8333, 0.3832], ["Ga", 0.5, 0.0, 0.3832], ["Ga", 0.6667, 0.3333, 0.3832], ["Ga", 0.8333, 0.6667, 0.3832], ["Ga", 0.8333, 0.1667, 0.3832], ["N", 0.1667, 0.6667, 0.3693], ["N", 0.3333, 1.0, 0.3693], ["N", 0.1667, 0.1667, 0.3693], ["N", 0.3333, 0.5, 0.3693], ["N", 0.5, 0.8333, 0.3693], ["N", 0.5, 0.3333, 0.3693], ["N", 0.6667, 0.6667, 0.3693], ["N", 0.8333, 1.0, 0.3693], ["N", 0.6667, 0.1667, 0.3693], ["N", 0.8333, 0.5, 0.3693], ["N", 0.0, 0.8333, 0.3693], ["N", 1.0, 0.3333, 0.3693], ["H", 0.3333, 1.0, 0.3472], ["H", 0.1667, 0.1667, 0.3472], ["H", 0.3333, 0.5, 0.3472], ["H", 0.5, 0.8333, 0.3472], ["H", 0.6667, 0.6667, 0.3472], ["H", 0.6667, 0.1667, 0.3472], ["H", 0.8333, 0.5, 0.3472], ["H", 0.0, 0.8333, 0.3472], ["H", 1.0, 0.3333, 0.3472], ["Ga", 0.002, 0.4946, 0.0023], ["Ga", 0.1659, 0.8289, 0.9996], ["Ga", 0.9967, 0.9939, 0.0012], ["Ga", 0.1667, 0.3242, 0.0003], ["Ga", 0.3344, 0.6698, 0.0001], ["Ga", 0.3367, 0.1644, 0.0027], ["Ga", 0.5017, 0.5003, 0.9976], ["Ga", 0.6682, 0.8333, 0.0], ["Ga", 0.5018, 0.9973, 0.0012], ["Ga", 0.668, 0.3343, 0.0002], ["Ga", 0.8355, 0.6646, 0.9982], ["Ga", 0.8354, 0.1652, 0.0003], ["N", 0.1675, 0.6651, 0.0146], ["N", 0.3328, 0.9943, 0.0143], ["N", 0.166, 0.1593, 0.0145], ["N", 0.333, 0.4985, 0.0116], ["N", 0.5019, 0.8311, 0.0145], ["N", 0.5013, 0.3366, 0.0144], ["N", 0.6683, 0.6657, 0.0126], ["N", 0.8328, 0.9984, 0.0145], ["N", 0.6692, 0.1669, 0.0138], ["N", 0.8358, 0.4994, 0.0136], ["N", 1.0, 0.829, 0.0139], ["N", 0.0024, 0.3276, 0.0149], ["Ga", 0.1672, 0.667, 0.0565], ["Ga", 0.3329, 0.9985, 0.0565], ["Ga", 0.1663, 0.1656, 0.0567], ["Ga", 0.3338, 0.5, 0.0554], ["Ga", 0.5005, 0.8331, 0.0565], ["Ga", 0.5007, 0.3348, 0.0564], ["Ga", 0.6671, 0.6664, 0.0555], ["Ga", 0.8331, 0.9999, 0.0565], ["Ga", 0.6674, 0.1671, 0.0562], ["Ga", 0.8335, 0.5004, 0.0561], ["Ga", 0.9999, 0.8322, 0.0561], ["Ga", 0.0002, 0.3321, 0.0567], ["N", 0.0, 0.5, 0.0702], ["N", 0.1667, 0.8333, 0.0702], ["N", 0.0, 0.0, 0.0702], ["N", 0.1667, 0.3333, 0.0702], ["N", 0.3333, 0.6667, 0.0702], ["N", 0.3333, 0.1667, 0.0702], ["N", 0.5, 0.5, 0.0702], ["N", 0.6667, 0.8333, 0.0702], ["N", 0.5, 0.0, 0.0702], ["N", 0.6667, 0.3333, 0.0702], ["N", 0.8333, 0.6667, 0.0702], ["N", 0.8333, 0.1667, 0.0702], ["Ga", 0.0, 0.5, 0.1126], ["Ga", 0.1667, 0.8333, 0.1126], ["Ga", 0.0, 0.0, 0.1126], ["Ga", 0.1667, 0.3333, 0.1126], ["Ga", 0.3333, 0.6667, 0.1126], ["Ga", 0.3333, 0.1667, 0.1126], ["Ga", 0.5, 0.5, 0.1126], ["Ga", 0.6667, 0.8333, 0.1126], ["Ga", 0.5, 0.0, 0.1126], ["Ga", 0.6667, 0.3333, 0.1126], ["Ga", 0.8333, 0.6667, 0.1126], ["Ga", 0.8333, 0.1667, 0.1126], ["N", 0.1667, 0.6667, 0.1265], ["N", 0.3333, 1.0, 0.1265], ["N", 0.1667, 0.1667, 0.1265], ["N", 0.3333, 0.5, 0.1265], ["N", 0.5, 0.8333, 0.1265], ["N", 0.5, 0.3333, 0.1265], ["N", 0.6667, 0.6667, 0.1265], ["N", 0.8333, 1.0, 0.1265], ["N", 0.6667, 0.1667, 0.1265], ["N", 0.8333, 0.5, 0.1265], ["N", 0.0, 0.8333, 0.1265], ["N", 1.0, 0.3333, 0.1265], ["Ga", 0.1667, 0.6667, 0.169], ["Ga", 0.3333, 1.0, 0.169], ["Ga", 0.1667, 0.1667, 0.169], ["Ga", 0.3333, 0.5, 0.169], ["Ga", 0.5, 0.8333, 0.169], ["Ga", 0.5, 0.3333, 0.169], ["Ga", 0.6667, 0.6667, 0.169], ["Ga", 0.8333, 1.0, 0.169], ["Ga", 0.6667, 0.1667, 0.169], ["Ga", 0.8333, 0.5, 0.169], ["Ga", 0.0, 0.8333, 0.169], ["Ga", 1.0, 0.3333, 0.169], ["N", 0.0, 0.5, 0.1829], ["N", 0.1667, 0.8333, 0.1829], ["N", 0.0, 0.0, 0.1829], ["N", 0.1667, 0.3333, 0.1829], ["N", 0.3333, 0.6667, 0.1829], ["N", 0.3333, 0.1667, 0.1829], ["N", 0.5, 0.5, 0.1829], ["N", 0.6667, 0.8333, 0.1829], ["N", 0.5, 0.0, 0.1829], ["N", 0.6667, 0.3333, 0.1829], ["N", 0.8333, 0.6667, 0.1829], ["N", 0.8333, 0.1667, 0.1829], ["Ga", 0.0, 0.5, 0.2253], ["Ga", 0.1667, 0.8333, 0.2253], ["Ga", 0.0, 0.0, 0.2253], ["Ga", 0.1667, 0.3333, 0.2253], ["Ga", 0.3333, 0.6667, 0.2253], ["Ga", 0.3333, 0.1667, 0.2253], ["Ga", 0.5, 0.5, 0.2253], ["Ga", 0.6667, 0.8333, 0.2253], ["Ga", 0.5, 0.0, 0.2253], ["Ga", 0.6667, 0.3333, 0.2253], ["Ga", 0.8333, 0.6667, 0.2253], ["Ga", 0.8333, 0.1667, 0.2253], ["N", 0.1667, 0.6667, 0.2392], ["N", 0.3333, 1.0, 0.2392], ["N", 0.1667, 0.1667, 0.2392], ["N", 0.3333, 0.5, 0.2392], ["N", 0.5, 0.8333, 0.2392], ["N", 0.5, 0.3333, 0.2392], ["N", 0.6667, 0.6667, 0.2392], ["N", 0.8333, 1.0, 0.2392], ["N", 0.6667, 0.1667, 0.2392], ["N", 0.8333, 0.5, 0.2392], ["N", 0.0, 0.8333, 0.2392], ["N", 1.0, 0.3333, 0.2392], ["H", 0.3333, 1.0, 0.2613], ["H", 0.1667, 0.1667, 0.2613], ["H", 0.3333, 0.5, 0.2613], ["H", 0.5, 0.8333, 0.2613], ["H", 0.6667, 0.6667, 0.2613], ["H", 0.6667, 0.1667, 0.2613], ["H", 0.8333, 0.5, 0.2613], ["H", 0.0, 0.8333, 0.2613], ["H", 1.0, 0.3333, 0.2613], ["O", 0.3386, 0.3544, 0.8137], ["Ga", 0.8033, 0.9193, 0.7613], ["O", 0.7158, 0.3143, 0.7504], ["Ga", 0.9459, 0.0535, 0.7085], ["O", 0.382, 0.8198, 0.6963], ["Ga", 0.0464, 0.9794, 0.82], ["O", 0.503, 0.2633, 0.7056], ["Ga", 0.4658, 0.3249, 0.6695], ["O", 0.1507, 0.0261, 0.9204], ["O", 0.4724, 0.6946, 0.9136], ["O", 0.2958, 0.1541, 0.8682], ["Ga", 0.4638, 0.2756, 0.8895], ["Ga", 0.3868, 0.5125, 0.9268], ["O", 0.3599, 0.3851, 0.696], ["Ga", 0.806, 0.2412, 0.723], ["Ga", 0.0299, 0.3317, 0.9426], ["Ga", 0.3342, 0.659, 0.7864], ["O", 0.9966, 0.9719, 0.8595], ["O", 0.1322, 0.7931, 0.9595], ["Ga", 0.1716, 0.0178, 0.6661], ["O", 0.68, 0.5903, 0.8094], ["O", 0.6456, 0.4108, 0.9071], ["Ga", 0.3334, 0.323, 0.7333], ["O", 0.833, 0.661, 0.6499], ["Ga", 0.4306, 0.7462, 0.7278], ["Ga", 0.6584, 0.7463, 0.8167], ["O", 0.9809, 0.7952, 0.8102], ["Ga", 0.265, 0.4459, 0.8372], ["Ga", 0.3419, 0.0771, 0.7784], ["O", 0.4857, 0.225, 0.8023], ["O", 0.5686, 0.1857, 0.8588], ["O", 0.0933, 0.5775, 0.8566], ["Ga", 0.2057, 0.7895, 0.6864], ["O", 0.2853, 0.1552, 0.7495], ["O", 0.0326, 0.6848, 0.6998], ["Ga", 0.5365, 0.043, 0.8829], ["O", 0.0379, 0.481, 0.9639], ["O", 0.8366, 0.204, 0.6465], ["O", 0.8792, 0.0053, 0.9048], ["O", 0.3498, 0.6138, 0.8567], ["Ga", 0.0115, 0.8423, 0.9402], ["O", 0.1815, 0.3301, 0.7491], ["Ga", 0.8756, 0.3951, 0.7774], ["O", 0.5128, 0.4028, 0.8579], ["O", 0.8256, 0.3632, 0.6889], ["O", 0.9798, 0.0021, 0.7456], ["O", 0.1833, 0.8627, 0.6504], ["Ga", 0.1518, 0.983, 0.8813], ["Ga", 0.1037, 0.2954, 0.7863], ["Ga", 0.8869, 0.5539, 0.6781], ["O", 0.1156, 0.073, 0.6986], ["O", 0.7554, 0.0533, 0.7477], ["Ga", 0.9536, 0.1679, 0.8781], ["O", 0.1757, 0.8406, 0.8654], ["Ga", 0.6358, 0.4006, 0.7311], ["O", 0.9918, 0.5082, 0.6488], ["Ga", 0.8318, 0.0023, 0.9429], ["O", 0.5082, 0.007, 0.9612], ["Ga", 0.2398, 0.1953, 0.9382], ["O", 0.5364, 0.7133, 0.701], ["O", 0.6728, 0.7823, 0.8567], ["O", 0.321, 0.169, 0.6489], ["Ga", 0.0167, 0.6756, 0.8784], ["O", 0.7817, 0.9173, 0.8014], ["O", 0.9598, 0.9573, 0.9616], ["O", 0.4425, 0.8725, 0.8622], ["O", 0.9706, 0.7957, 0.9013], ["Ga", 0.5955, 0.0134, 0.7682], ["O", 0.4794, 0.6344, 0.8017], ["O", 0.2694, 0.9744, 0.7024], ["O", 0.5166, 0.5242, 0.9568], ["O", 0.2079, 0.4888, 0.9234], ["Ga", 0.8457, 0.5867, 0.8157], ["O", 0.7008, 0.7363, 0.7533], ["O", 0.6529, 0.3361, 0.9608], ["O", 0.2354, 0.0457, 0.8126], ["Ga", 0.1365, 0.4533, 0.73], ["O", 0.7772, 0.3904, 0.8123], ["Ga", 0.5145, 0.1674, 0.9467], ["O", 0.2621, 0.7598, 0.8067], ["Ga", 0.6783, 0.185, 0.6653], ["O", 0.6669, 0.8661, 0.9601], ["Ga", 0.6795, 0.5387, 0.9366], ["O", 0.2739, 0.6138, 0.7473], ["Ga", 0.1088, 0.7648, 0.789], ["Ga", 0.1425, 0.9913, 0.7329], ["Ga", 0.6325, 0.2202, 0.8219], ["Ga", 0.8384, 0.1063, 0.8147], ["O", 0.1469, 0.3458, 0.6469], ["Ga", 0.4569, 0.077, 0.7139], ["Ga", 0.5039, 0.4772, 0.7928], ["O", 0.9233, 0.2652, 0.7911], ["O", 0.4654, 0.4694, 0.6479], ["Ga", 0.5128, 0.818, 0.667], ["O", 0.9596, 0.2984, 0.9053], ["O", 0.9979, 0.9763, 0.6465], ["O", 0.612, 0.2974, 0.6483], ["O", 0.6738, 0.8283, 0.647], ["O", 0.6296, 0.1037, 0.7021], ["O", 0.4591, 0.122, 0.9094], ["O", 0.0636, 0.6015, 0.9098], ["Ga", 0.5118, 0.7591, 0.876], ["O", 0.6997, 0.664, 0.9026], ["O", 0.8486, 0.6059, 0.8568], ["Ga", 0.6888, 0.6969, 0.7156], ["O", 0.1855, 0.8961, 0.761], ["Ga", 0.994, 0.3517, 0.6687], ["O", 0.1629, 0.4818, 0.6915], ["O", 0.6512, 0.0784, 0.805], ["O", 0.8368, 0.6643, 0.9577], ["O", 0.9632, 0.3947, 0.742], ["O", 0.3531, 0.1649, 0.9631], ["Ga", 0.3655, 0.2177, 0.8321], ["Ga", 0.1056, 0.4692, 0.8873], ["O", 0.1571, 0.2809, 0.9601], ["O", 0.5397, 0.9907, 0.6489], ["Ga", 0.6774, 0.5286, 0.875], ["O", 0.0331, 0.1317, 0.8082], ["O", 0.9627, 0.5867, 0.785], ["O", 0.8698, 0.1701, 0.9601], ["O", 0.3653, 0.6584, 0.6486], ["O", 0.1967, 0.4768, 0.8023], ["Ga", 0.8318, 0.824, 0.6598], ["O", 0.9302, 0.2029, 0.7001], ["O", 0.6046, 0.962, 0.9076], ["O", 0.72, 0.551, 0.7057], ["O", 0.4674, 0.0569, 0.7536], ["Ga", 0.3067, 0.4777, 0.668], ["Ga", 0.8331, 0.8384, 0.8839], ["Ga", 0.2647, 0.743, 0.8478], ["O", 0.4887, 0.8228, 0.764], ["Ga", 0.511, 0.8521, 0.9396], ["O", 0.5058, 0.4316, 0.7539], ["O", 0.815, 0.1167, 0.8529], ["O", 0.3585, 0.3391, 0.914], ["Ga", 0.1613, 0.6441, 0.9434], ["O", 0.8283, 0.8633, 0.6977], ["O", 0.3411, 0.7166, 0.9605], ["O", 0.1297, 0.3334, 0.8644]]}, "structure_after_r2scan": {"lattice_angstrom": [[9.567, 5.524, 0.0], [-9.567, 5.524, 0.0], [0.0, 0.0, 46.112]], "sites_fractional": [["Ga", 0.9978, 0.5008, 0.6091], ["Ga", 0.1682, 0.8352, 0.6101], ["Ga", 0.9999, 0.9996, 0.6064], ["Ga", 0.1626, 0.3339, 0.6078], ["Ga", 0.334, 0.6644, 0.6087], ["Ga", 0.334, 0.1695, 0.6084], ["Ga", 0.4963, 0.4994, 0.6083], ["Ga", 0.665, 0.8335, 0.6068], ["Ga", 0.5026, 0.9989, 0.6094], ["Ga", 0.6586, 0.33, 0.6086], ["Ga", 0.8327, 0.6618, 0.6087], ["Ga", 0.8331, 0.1714, 0.6077], ["N", 0.168, 0.669, 0.5959], ["N", 0.3355, 0.0016, 0.5958], ["N", 0.1661, 0.1675, 0.5945], ["N", 0.3311, 0.4992, 0.5939], ["N", 0.4981, 0.832, 0.5942], ["N", 0.497, 0.3343, 0.5939], ["N", 0.6668, 0.6655, 0.5949], ["N", 0.8331, 0.0026, 0.5945], ["N", 0.6638, 0.1666, 0.5943], ["N", 0.8284, 0.4958, 0.595], ["N", 0.9999, 0.8299, 0.5946], ["N", 0.9987, 0.3364, 0.5936], ["Ga", 0.167, 0.6672, 0.553], ["Ga", 0.3339, 0.0001, 0.5529], ["Ga", 0.1671, 0.1674, 0.5521], ["Ga", 0.3331, 0.5, 0.5521], ["Ga", 0.4993, 0.8333, 0.5521], ["Ga", 0.4997, 0.3335, 0.552], ["Ga", 0.6668, 0.666, 0.5524], ["Ga", 0.8334, 0.0008, 0.552], ["Ga", 0.666, 0.1666, 0.5523], ["Ga", 0.8325, 0.4991, 0.5525], ["Ga", 0.0002, 0.8321, 0.5523], ["Ga", 1.0, 0.3341, 0.552], ["N", 0.0, 0.5, 0.5383], ["N", 0.1667, 0.8333, 0.5383], ["N", 0.0, 0.0, 0.5383], ["N", 0.1667, 0.3333, 0.5383], ["N", 0.3333, 0.6667, 0.5383], ["N", 0.3333, 0.1667, 0.5383], ["N", 0.5, 0.5, 0.5383], ["N", 0.6667, 0.8333, 0.5383], ["N", 0.5, 0.0, 0.5383], ["N", 0.6667, 0.3333, 0.5383], ["N", 0.8333, 0.6667, 0.5383], ["N", 0.8333, 0.1667, 0.5383], ["Ga", 0.0, 0.5, 0.4958], ["Ga", 0.1667, 0.8333, 0.4958], ["Ga", 0.0, 0.0, 0.4958], ["Ga", 0.1667, 0.3333, 0.4958], ["Ga", 0.3333, 0.6667, 0.4958], ["Ga", 0.3333, 0.1667, 0.4958], ["Ga", 0.5, 0.5, 0.4958], ["Ga", 0.6667, 0.8333, 0.4958], ["Ga", 0.5, 0.0, 0.4958], ["Ga", 0.6667, 0.3333, 0.4958], ["Ga", 0.8333, 0.6667, 0.4958], ["Ga", 0.8333, 0.1667, 0.4958], ["N", 0.1667, 0.6667, 0.4819], ["N", 0.3333, 1.0, 0.4819], ["N", 0.1667, 0.1667, 0.4819], ["N", 0.3333, 0.5, 0.4819], ["N", 0.5, 0.8333, 0.4819], ["N", 0.5, 0.3333, 0.4819], ["N", 0.6667, 0.6667, 0.4819], ["N", 0.8333, 1.0, 0.4819], ["N", 0.6667, 0.1667, 0.4819], ["N", 0.8333, 0.5, 0.4819], ["N", 0.0, 0.8333, 0.4819], ["N", 1.0, 0.3333, 0.4819], ["Ga", 0.1667, 0.6667, 0.4395], ["Ga", 0.3333, 1.0, 0.4395], ["Ga", 0.1667, 0.1667, 0.4395], ["Ga", 0.3333, 0.5, 0.4395], ["Ga", 0.5, 0.8333, 0.4395], ["Ga", 0.5, 0.3333, 0.4395], ["Ga", 0.6667, 0.6667, 0.4395], ["Ga", 0.8333, 1.0, 0.4395], ["Ga", 0.6667, 0.1667, 0.4395], ["Ga", 0.8333, 0.5, 0.4395], ["Ga", 0.0, 0.8333, 0.4395], ["Ga", 1.0, 0.3333, 0.4395], ["N", 0.0, 0.5, 0.4256], ["N", 0.1667, 0.8333, 0.4256], ["N", 0.0, 0.0, 0.4256], ["N", 0.1667, 0.3333, 0.4256], ["N", 0.3333, 0.6667, 0.4256], ["N", 0.3333, 0.1667, 0.4256], ["N", 0.5, 0.5, 0.4256], ["N", 0.6667, 0.8333, 0.4256], ["N", 0.5, 0.0, 0.4256], ["N", 0.6667, 0.3333, 0.4256], ["N", 0.8333, 0.6667, 0.4256], ["N", 0.8333, 0.1667, 0.4256], ["Ga", 0.0, 0.5, 0.3832], ["Ga", 0.1667, 0.8333, 0.3832], ["Ga", 0.0, 0.0, 0.3832], ["Ga", 0.1667, 0.3333, 0.3832], ["Ga", 0.3333, 0.6667, 0.3832], ["Ga", 0.3333, 0.1667, 0.3832], ["Ga", 0.5, 0.5, 0.3832], ["Ga", 0.6667, 0.8333, 0.3832], ["Ga", 0.5, 0.0, 0.3832], ["Ga", 0.6667, 0.3333, 0.3832], ["Ga", 0.8333, 0.6667, 0.3832], ["Ga", 0.8333, 0.1667, 0.3832], ["N", 0.1667, 0.6667, 0.3693], ["N", 0.3333, 1.0, 0.3693], ["N", 0.1667, 0.1667, 0.3693], ["N", 0.3333, 0.5, 0.3693], ["N", 0.5, 0.8333, 0.3693], ["N", 0.5, 0.3333, 0.3693], ["N", 0.6667, 0.6667, 0.3693], ["N", 0.8333, 1.0, 0.3693], ["N", 0.6667, 0.1667, 0.3693], ["N", 0.8333, 0.5, 0.3693], ["N", 0.0, 0.8333, 0.3693], ["N", 1.0, 0.3333, 0.3693], ["H", 0.3333, 1.0, 0.3472], ["H", 0.1667, 0.1667, 0.3472], ["H", 0.3333, 0.5, 0.3472], ["H", 0.5, 0.8333, 0.3472], ["H", 0.6667, 0.6667, 0.3472], ["H", 0.6667, 0.1667, 0.3472], ["H", 0.8333, 0.5, 0.3472], ["H", 0.0, 0.8333, 0.3472], ["H", 1.0, 0.3333, 0.3472], ["Ga", 0.0019, 0.4966, 0.0022], ["Ga", 0.1662, 0.8312, 0.9995], ["Ga", 0.9972, 0.9959, 0.0012], ["Ga", 0.1671, 0.3264, 0.0001], ["Ga", 0.3342, 0.6712, 1.0], ["Ga", 0.3373, 0.1668, 0.0024], ["Ga", 0.5023, 0.5025, 0.9975], ["Ga", 0.6685, 0.8351, 0.9998], ["Ga", 0.5022, 0.9985, 0.0007], ["Ga", 0.668, 0.3351, 0.0001], ["Ga", 0.8357, 0.6666, 0.9981], ["Ga", 0.8361, 0.1675, 0.0004], ["N", 0.1676, 0.6672, 0.0145], ["N", 0.3337, 0.9965, 0.0141], ["N", 0.1667, 0.1617, 0.0144], ["N", 0.3335, 0.5002, 0.0117], ["N", 0.5022, 0.8326, 0.0143], ["N", 0.5017, 0.3387, 0.0144], ["N", 0.6687, 0.6677, 0.0125], ["N", 0.8333, 0.0001, 0.0145], ["N", 0.6694, 0.1675, 0.0139], ["N", 0.8359, 0.5012, 0.0135], ["N", 0.0003, 0.8308, 0.0138], ["N", 0.0033, 0.33, 0.0148], ["Ga", 0.1672, 0.6673, 0.0565], ["Ga", 0.333, 0.9988, 0.0563], ["Ga", 0.1664, 0.1659, 0.0566], ["Ga", 0.3339, 0.5001, 0.0553], ["Ga", 0.5005, 0.8333, 0.0564], ["Ga", 0.5007, 0.3351, 0.0563], ["Ga", 0.667, 0.6666, 0.0554], ["Ga", 0.833, 1.0, 0.0565], ["Ga", 0.6673, 0.1671, 0.0562], ["Ga", 0.8333, 0.5006, 0.056], ["Ga", 0.9998, 0.8324, 0.056], ["Ga", 0.0003, 0.3324, 0.0567], ["N", 0.0, 0.5, 0.0702], ["N", 0.1667, 0.8333, 0.0702], ["N", 0.0, 0.0, 0.0702], ["N", 0.1667, 0.3333, 0.0702], ["N", 0.3333, 0.6667, 0.0702], ["N", 0.3333, 0.1667, 0.0702], ["N", 0.5, 0.5, 0.0702], ["N", 0.6667, 0.8333, 0.0702], ["N", 0.5, 0.0, 0.0702], ["N", 0.6667, 0.3333, 0.0702], ["N", 0.8333, 0.6667, 0.0702], ["N", 0.8333, 0.1667, 0.0702], ["Ga", 0.0, 0.5, 0.1126], ["Ga", 0.1667, 0.8333, 0.1126], ["Ga", 0.0, 0.0, 0.1126], ["Ga", 0.1667, 0.3333, 0.1126], ["Ga", 0.3333, 0.6667, 0.1126], ["Ga", 0.3333, 0.1667, 0.1126], ["Ga", 0.5, 0.5, 0.1126], ["Ga", 0.6667, 0.8333, 0.1126], ["Ga", 0.5, 0.0, 0.1126], ["Ga", 0.6667, 0.3333, 0.1126], ["Ga", 0.8333, 0.6667, 0.1126], ["Ga", 0.8333, 0.1667, 0.1126], ["N", 0.1667, 0.6667, 0.1265], ["N", 0.3333, 1.0, 0.1265], ["N", 0.1667, 0.1667, 0.1265], ["N", 0.3333, 0.5, 0.1265], ["N", 0.5, 0.8333, 0.1265], ["N", 0.5, 0.3333, 0.1265], ["N", 0.6667, 0.6667, 0.1265], ["N", 0.8333, 1.0, 0.1265], ["N", 0.6667, 0.1667, 0.1265], ["N", 0.8333, 0.5, 0.1265], ["N", 0.0, 0.8333, 0.1265], ["N", 1.0, 0.3333, 0.1265], ["Ga", 0.1667, 0.6667, 0.169], ["Ga", 0.3333, 1.0, 0.169], ["Ga", 0.1667, 0.1667, 0.169], ["Ga", 0.3333, 0.5, 0.169], ["Ga", 0.5, 0.8333, 0.169], ["Ga", 0.5, 0.3333, 0.169], ["Ga", 0.6667, 0.6667, 0.169], ["Ga", 0.8333, 1.0, 0.169], ["Ga", 0.6667, 0.1667, 0.169], ["Ga", 0.8333, 0.5, 0.169], ["Ga", 0.0, 0.8333, 0.169], ["Ga", 1.0, 0.3333, 0.169], ["N", 0.0, 0.5, 0.1829], ["N", 0.1667, 0.8333, 0.1829], ["N", 0.0, 0.0, 0.1829], ["N", 0.1667, 0.3333, 0.1829], ["N", 0.3333, 0.6667, 0.1829], ["N", 0.3333, 0.1667, 0.1829], ["N", 0.5, 0.5, 0.1829], ["N", 0.6667, 0.8333, 0.1829], ["N", 0.5, 0.0, 0.1829], ["N", 0.6667, 0.3333, 0.1829], ["N", 0.8333, 0.6667, 0.1829], ["N", 0.8333, 0.1667, 0.1829], ["Ga", 0.0, 0.5, 0.2253], ["Ga", 0.1667, 0.8333, 0.2253], ["Ga", 0.0, 0.0, 0.2253], ["Ga", 0.1667, 0.3333, 0.2253], ["Ga", 0.3333, 0.6667, 0.2253], ["Ga", 0.3333, 0.1667, 0.2253], ["Ga", 0.5, 0.5, 0.2253], ["Ga", 0.6667, 0.8333, 0.2253], ["Ga", 0.5, 0.0, 0.2253], ["Ga", 0.6667, 0.3333, 0.2253], ["Ga", 0.8333, 0.6667, 0.2253], ["Ga", 0.8333, 0.1667, 0.2253], ["N", 0.1667, 0.6667, 0.2392], ["N", 0.3333, 1.0, 0.2392], ["N", 0.1667, 0.1667, 0.2392], ["N", 0.3333, 0.5, 0.2392], ["N", 0.5, 0.8333, 0.2392], ["N", 0.5, 0.3333, 0.2392], ["N", 0.6667, 0.6667, 0.2392], ["N", 0.8333, 1.0, 0.2392], ["N", 0.6667, 0.1667, 0.2392], ["N", 0.8333, 0.5, 0.2392], ["N", 0.0, 0.8333, 0.2392], ["N", 1.0, 0.3333, 0.2392], ["H", 0.3333, 1.0, 0.2613], ["H", 0.1667, 0.1667, 0.2613], ["H", 0.3333, 0.5, 0.2613], ["H", 0.5, 0.8333, 0.2613], ["H", 0.6667, 0.6667, 0.2613], ["H", 0.6667, 0.1667, 0.2613], ["H", 0.8333, 0.5, 0.2613], ["H", 0.0, 0.8333, 0.2613], ["H", 1.0, 0.3333, 0.2613], ["O", 0.3413, 0.3767, 0.8138], ["Ga", 0.8053, 0.9393, 0.7616], ["O", 0.7161, 0.3297, 0.7504], ["Ga", 0.9471, 0.0646, 0.708], ["O", 0.3832, 0.8291, 0.6959], ["Ga", 0.0442, 0.9983, 0.82], ["O", 0.5054, 0.2771, 0.7056], ["Ga", 0.4654, 0.3318, 0.6695], ["O", 0.154, 0.0346, 0.92], ["O", 0.4674, 0.6991, 0.9134], ["O", 0.3031, 0.1656, 0.868], ["Ga", 0.4716, 0.2866, 0.8892], ["Ga", 0.3838, 0.5176, 0.9263], ["O", 0.3586, 0.3945, 0.6961], ["Ga", 0.8073, 0.2551, 0.7233], ["Ga", 0.0295, 0.3369, 0.9423], ["Ga", 0.3341, 0.6789, 0.7862], ["O", 0.0003, 0.9917, 0.86], ["O", 0.1331, 0.7988, 0.9593], ["Ga", 0.1723, 0.0243, 0.6662], ["O", 0.6797, 0.6108, 0.8097], ["O", 0.6491, 0.4276, 0.9073], ["Ga", 0.3329, 0.3392, 0.7338], ["O", 0.8341, 0.6649, 0.65], ["Ga", 0.4342, 0.7623, 0.7279], ["Ga", 0.6579, 0.7663, 0.8172], ["O", 0.9807, 0.8136, 0.8109], ["Ga", 0.266, 0.4669, 0.8371], ["Ga", 0.3406, 0.0935, 0.7787], ["O", 0.4838, 0.238, 0.8031], ["O", 0.586, 0.2092, 0.8604], ["O", 0.0944, 0.5899, 0.8566], ["Ga", 0.208, 0.8, 0.6865], ["O", 0.2875, 0.1706, 0.7488], ["O", 0.0341, 0.6954, 0.6996], ["Ga", 0.544, 0.0575, 0.8822], ["O", 0.0372, 0.4855, 0.9637], ["O", 0.8366, 0.211, 0.6466], ["O", 0.8793, 0.0165, 0.9051], ["O", 0.3549, 0.6347, 0.8565], ["Ga", 0.016, 0.8512, 0.9398], ["O", 0.183, 0.3478, 0.7498], ["Ga", 0.8749, 0.4141, 0.7771], ["O", 0.5147, 0.4154, 0.8579], ["O", 0.8261, 0.3731, 0.6889], ["O", 0.9807, 0.017, 0.7454], ["O", 0.1851, 0.8693, 0.6504], ["Ga", 0.156, 0.9969, 0.8807], ["Ga", 0.102, 0.3153, 0.7867], ["Ga", 0.8911, 0.5626, 0.6779], ["O", 0.1157, 0.0828, 0.6981], ["O", 0.7573, 0.0738, 0.7486], ["Ga", 0.9572, 0.1775, 0.8777], ["O", 0.1755, 0.8521, 0.8653], ["Ga", 0.6351, 0.415, 0.7313], ["O", 0.9931, 0.5143, 0.6485], ["Ga", 0.8347, 0.008, 0.9433], ["O", 0.5085, 0.0083, 0.9607], ["Ga", 0.2437, 0.2031, 0.9379], ["O", 0.5402, 0.7273, 0.7016], ["O", 0.6761, 0.8004, 0.857], ["O", 0.3214, 0.1751, 0.6489], ["Ga", 0.0168, 0.6871, 0.8782], ["O", 0.783, 0.9364, 0.8017], ["O", 0.963, 0.9635, 0.9615], ["O", 0.4481, 0.8929, 0.8603], ["O", 0.9689, 0.8052, 0.9012], ["Ga", 0.5963, 0.0325, 0.7687], ["O", 0.4806, 0.6563, 0.8013], ["O", 0.2708, 0.9848, 0.7026], ["O", 0.5155, 0.5319, 0.9567], ["O", 0.2052, 0.4948, 0.923], ["Ga", 0.8443, 0.6056, 0.8155], ["O", 0.7019, 0.7559, 0.7539], ["O", 0.6524, 0.3341, 0.9611], ["O", 0.2319, 0.0673, 0.8123], ["Ga", 0.1379, 0.4694, 0.73], ["O", 0.7737, 0.4103, 0.8115], ["Ga", 0.5143, 0.1693, 0.9467], ["O", 0.2605, 0.7765, 0.8068], ["Ga", 0.6776, 0.1897, 0.6655], ["O", 0.668, 0.8707, 0.9598], ["Ga", 0.6799, 0.5581, 0.9358], ["O", 0.276, 0.6303, 0.747], ["Ga", 0.1074, 0.7825, 0.7895], ["Ga", 0.1436, 0.0059, 0.7329], ["Ga", 0.6338, 0.2399, 0.8225], ["Ga", 0.8377, 0.1253, 0.815], ["O", 0.1473, 0.3524, 0.6469], ["Ga", 0.4575, 0.0917, 0.7145], ["Ga", 0.5051, 0.5002, 0.7926], ["O", 0.9234, 0.2874, 0.7922], ["O", 0.4655, 0.4743, 0.6476], ["Ga", 0.5139, 0.8232, 0.6671], ["O", 0.9586, 0.3051, 0.9052], ["O", 0.9983, 0.9786, 0.6464], ["O", 0.6103, 0.2999, 0.6482], ["O", 0.6738, 0.8303, 0.6471], ["O", 0.6286, 0.1147, 0.7026], ["O", 0.4636, 0.1307, 0.9092], ["O", 0.0618, 0.6114, 0.9098], ["Ga", 0.5166, 0.781, 0.8769], ["O", 0.6985, 0.6794, 0.9025], ["O", 0.8489, 0.6213, 0.8567], ["Ga", 0.6926, 0.7119, 0.7165], ["O", 0.1857, 0.9131, 0.7615], ["Ga", 0.9944, 0.3589, 0.6688], ["O", 0.1628, 0.4913, 0.6914], ["O", 0.6511, 0.0972, 0.8055], ["O", 0.837, 0.672, 0.9576], ["O", 0.9646, 0.4098, 0.7422], ["O", 0.3533, 0.1684, 0.9629], ["Ga", 0.364, 0.238, 0.8319], ["Ga", 0.1009, 0.4779, 0.8872], ["O", 0.1588, 0.2873, 0.9597], ["O", 0.5432, 0.9953, 0.6487], ["Ga", 0.6777, 0.5439, 0.8749], ["O", 0.0317, 0.151, 0.8083], ["O", 0.9596, 0.6066, 0.784], ["O", 0.8714, 0.1749, 0.9604], ["O", 0.367, 0.6638, 0.6486], ["O", 0.1973, 0.4971, 0.8024], ["Ga", 0.8324, 0.8277, 0.66], ["O", 0.9308, 0.2142, 0.7004], ["O", 0.5987, 0.9592, 0.9061], ["O", 0.723, 0.5666, 0.7068], ["O", 0.4681, 0.0753, 0.7542], ["Ga", 0.306, 0.4847, 0.6681], ["Ga", 0.8353, 0.8526, 0.8839], ["Ga", 0.2677, 0.7578, 0.8479], ["O", 0.4887, 0.8423, 0.7639], ["Ga", 0.5103, 0.8539, 0.9394], ["O", 0.506, 0.4484, 0.7541], ["O", 0.8159, 0.1299, 0.8534], ["O", 0.361, 0.347, 0.9137], ["Ga", 0.1607, 0.6488, 0.9432], ["O", 0.8311, 0.8741, 0.6976], ["O", 0.3399, 0.7194, 0.9606], ["O", 0.1311, 0.3484, 0.8638]]}, "definitions": "The barrier for holes is the channel's valence edge less the insulator's, and that for electrons is the insulator's conduction edge less the channel's. By our own rule, the glass's valence edge passes over one filled level for every 20 anions, which in oxides usually puts it 0.2 to 0.7 eV under the highest, and with nitrogen can put it further. Its conduction edge passes over up to as many empty levels that are spread over fewer than ten atoms.", "notes_on_the_results": {"known_limit": "Against 12 measured cases on GaN and SiC, ten of this method's conduction edges were within about 0.8 eV, as often high as low. MgO's was about 3 eV too low, and that of an oxide of Al and Ti 1.5 eV too high. So a change in the barrier for electrons between insulators was no better than predicting none. "}, "run_times": ["r²SCAN and HSE06 on the channel's crystal (4 atoms): 11 s on 16 vCPUs (Intel Xeon).", "melt, quench and vibrations of the glass with PET-MAD, 6 runs (125 atoms): 2,142 to 2,286 s each on 4 vCPUs (AMD EPYC).", "r²SCAN relaxation of the glass in the DFT code, 6 runs (125 atoms): 135 to 645 s each on 16 vCPUs (AMD EPYC, Intel Xeon).", "levels of the glass in the DFT code, once with HSE06 and twice with dielectric-dependent PBE0, 6 runs (125 atoms): 434 to 827 s each on 16 vCPUs (AMD EPYC).", "melt and quench of the insulator on the channel with PET-MAD, 10 runs (307 atoms): 1,399 to 2,267 s each on 16 vCPUs (AMD EPYC).", "r²SCAN relaxation of the stack in the DFT code, 10 runs (397 atoms): 241 to 685 s each on 16 vCPUs (AMD EPYC, Intel Xeon)."]}